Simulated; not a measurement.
{"formula": "CaSc", "space_group": "P4/nmm", "property": "optical response and colour of a metal", "method": {"name": "r²SCAN", "program": "dft", "known_error": "In our tests on 21 metals, its reflectance near 633 nm missed the measured one by 4 percentage points in the median, but by 19 to 28 in copper, TiN and AuAl₂, and in an earlier test by 38 in VN."}, "notes": ["The spectrum is that of independent particles, without local fields or spin–orbit coupling. The free electrons' damping isn't calculated, but taken as 0.1 eV. The transitions between bands are smeared by 0.1 eV, and their lifetimes, which would smooth peaks and dips, are left out.", "A reflectance is a flat surface's at normal incidence, and the colour is that of its mirror reflection in daylight. They and ε are means over polarisations. The film is free-standing and has that mean ε, and the sunlight is AM1.5G. The sphere is far smaller than the wavelength, and a value for a range is a mean over photon energy.", "These are the figures of the magnetic order that is given, and can change much with that order. The plasma energy and colour can be far off if the moments are false.", "The lowest plasmon is taken as the first energy at which ε₁ rises through zero with an ε₂ under 2, or under 5 if that zero is sharp. The strongest peak of energy loss can lie far higher. Over 8 eV ε₁ often grazes zero, so the plasmon can be many eV wide, and another zero could have counted. Its energy hasn't been tested against measurement.", "The remaining notes are on the crystal's structure and ground state.", "r²SCAN can give a metal moments that are too large, or that the real one lacks, and can choose the wrong order."], "values": {"unscreened_plasma_energy_of_free_electrons_eV": 2.57, "least_unscreened_plasma_energy_over_polarisations_eV": 1.38, "polarisation_of_plasmon_and_onset": "across c", "lowest_plasmon_eV": 10.54, "interband_onset_eV": null, "reflectance_percent": {"450 nm": 45, "550 nm": 69, "633 nm": 67, "650 nm": 67}, "permittivity_at_633_nm": {"ε1": -10, "ε2": 11}, "interband_ε2": {"0.5 eV": 45, "0.75 eV": 43, "1 eV": 35, "1.25 eV": 29, "1.5 eV": 21, "2 eV": 10, "3 eV": 4.4, "5 eV": 3.0}, "plasmonic_quality_−ε1/ε2_at_633_nm": 0.93, "colour_CIELAB": {"L*": 85, "a*": -5, "b*": 19, "C*": 20}, "sunlight_absorbed_by_an_opaque_piece_percent": 38, "daylight_through_a_10_nm_film_percent": 48, "width_of_hyperbolic_range_eV": 0.0, "absorption_of_a_small_sphere_in_water_um2_per_um3": {"400 to 700 nm": 43, "700 to 1350 nm": 5.7}, "mean_interband_ε2_from_800_to_2500_nm": 35}, "structure": {"origin_choice": 2, "cell": {"a": 3.701, "c": 9.6}, "sites": [["Ca", "2c", 0.25, 0.25, 0.1568], ["Sc", "2c", 0.25, 0.25, 0.5896]], "relaxed_in": "r²SCAN", "starting_structure": "a calculated one from the Alexandria database"}, "ground_state": {"method": "r²SCAN", "program": "dft", "energy_above_hull_meV_per_atom": 132, "magnetic_order": "ferromagnetic"}, "notes_on_the_results": {"notes": ["The free electrons' plasma energy is 2.57 eV (3.0 across c and 1.4 along c). The plasmon is given for light polarised across c, where the crystal conducts best. That polarisation's ε₁ first rises through zero at 0.47 eV, but with an ε₂ of 53 that is too damped to count as a plasmon. The lowest zero that is sharp, or has little loss, is the plasmon at 10.54 eV.", "Up to 8 eV, the mean ε₂ of the transitions between bands has local peaks of 51 at 0.6 eV, 3.9 at 4.8 eV and 5.0 at 6.4 eV. For light polarised across c, the ε₂ of the transitions between bands is already over 1 at 0.3 eV, the lowest energy that is looked at, so no onset is given. A clear window, in which it stays under 1 just above the plasmon, is looked for only where the plasmon lies under 5 eV.", "At 633 nm, depending on the polarisation, it reflects 64% across c and 73% along c, a contrast of 8 points by the unrounded values.", "Between 0.5 and 5 eV, a small sphere of it in water absorbs with its most prominent peak at 3.66 eV, where its cross-section for each volume is 93 μm² per μm³ and ε is −2.5 + 2.9i for the polarisation that absorbs most. The sphere's plasmon needs ε₁ near −3.5 and a small ε₂.", "From 4.69 eV to 5.58 eV, ε₁ is negative for one polarisation and positive for another, and that is the widest of several such stretches. But to count as hyperbolic it has to be larger in size than ε₂ in both, and no such range is 0.05 eV wide. Within that stretch it comes nearest at 5.10 eV, where ε is −1.3 + 2.9i across c and 1.1 + 2.6i along c."]}, "run_times": {"this_property": ["r²SCAN single point with independent-particle optics (4 atoms, 1,600 k-points, 78 bands, k·p interpolation between the k-points, spin-polarised): 4.7 min on 4 vCPUs (Intel Xeon)."]}}